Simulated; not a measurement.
{"formula": "CdO", "space_group": "Fm-3m", "property": "self-trapping of a carrier as a small polaron", "of": {"carrier": "hole"}, "method": {"name": "r²SCAN supercell at one k-point, searched from several distortions in PBEsol, with the carrier's self-interaction avoided by taking its energy from an orbital of the distorted, neutral cell and its forces from a run with a twentieth of it", "program": "VASP 6.6.1, with our DFT code for the permittivities", "known_error": "In 34 cases in oxides and halides, of which only three were free holes, it agreed with measurement on whether a carrier traps itself."}, "notes": ["A starting distortion around a single atom was calculated for O and Cd. The valence-band top is mixed with Cd's 4d levels, which r²SCAN puts too high. That favours a free hole, so a hole that would trap itself may have been missed.", "The remaining notes are on the crystal's structure and ground state.", "The gap of an oxide of Zn, Cd, In or tetravalent Sn in r²SCAN is often half the real one."], "caution": "The crystal's structure or ground state is in some doubt; see the notes after the results.", "values": {"trapping_energy_eV": 0.0}, "structure": {"cell": {"a": 4.706}, "sites": [["Cd", "4a", 0, 0, 0], ["O", "4b", 0.5, 0.5, 0.5]], "relaxed_in": "r²SCAN", "starting_structure": "a measured one from the Crystallography Open Database"}, "ground_state": {"method": "r²SCAN", "program": "our DFT code", "energy_above_hull_meV_per_atom": 0, "magnetic_order": "none"}, "notes_on_the_results": {"notes": ["The supercell has 54 atoms, and its images lie 10.0 Å apart. In that cell, at one mean-value k-point, away from Γ, VASP relaxed two starting distortions with PBEsol, in which none bound the hole, and then the likeliest of them with r²SCAN. In r²SCAN, at that k-point, the undistorted cell's highest filled orbital is 78% on O and 22% on Cd, counting only what lies within spheres about the atoms.", "No self-trapped hole was found. From the likeliest starting structure it spread too far to count as localised in both functionals, even when the forces that it exerts on the atoms were artificially increased. So the trapping energy is given as 0. A large polaron, wider than the cell, isn't ruled out.", "The remaining notes are on the crystal's structure and ground state.", "Learned potentials relaxed some other structures of this formula and put them higher, and DFT didn't calculate them, so one may still be lower."]}, "run_times": {"this_property": ["Our DFT code, r²SCAN single point, 2 runs (2 atoms): 4 s (7×7×7 k-mesh) and 4 s (11×11×11 k-mesh) on 4 vCPUs (AMD EPYC).", "Our DFT code, r²SCAN single point with band energies, 2 runs (2 atoms, 10×10×10 k-mesh): 6 s (bands at 5 k-points) and 7 s (bands at 146 k-points) on 4 vCPUs (Intel Xeon).", "Our DFT code, r²SCAN DFPT Γ-point phonons, permittivity and Born charges with their ground state (2 atoms, 10×10×10 k-mesh, further k-points of its own for the field's response): 27 s on 4 vCPUs (Intel Xeon).", "pydefect, finite-size charge corrections, 2 runs: 2 to 3 s each on 4 vCPUs."]}}